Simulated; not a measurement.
{"series": "Knocking N, kicked with any ligands of its own, off GaN, along the normal", "what_changes": "the face and its ending, and with them the slab", "about": "These values are gathered from the members' own records, and the series may have further members that aren't given here. A pair of members is compared in the methods that have both. The methods disagree on it if two put it in opposite orders, each by more than any stated margin, and it's otherwise too close to tell if one is within that margin. Signs are counted likewise. A percentage is null where the mean size is within the margin. Agreement between methods doesn't show that they're right.", "quantities": [{"quantity": "the least kick that takes it off, in eV", "methods_and_checks": ["Molecular dynamics in r²SCAN in VASP, on few k-points, with each threshold found to within 3%. Where surfaces are compared, each has one site, chosen for its few bonds to the host, and beside a foreign atom if any is. It needn't be the easiest site. A group's atoms all get the same velocity, and the threshold for a recoil of just one of them could be quite different. A sample was searched again in other functionals. Three thresholds in r²SCAN were checked against electron-beam damage. A threshold's largest part is the energy to free an atom, which was checked by 24 elements' cohesive energies, without zero-point or spin–orbit terms. In r²SCAN those are a mean of 0.36 eV (6%) off, and the differences between elements 0.51 eV (25%), of which 94% have the right sign. The three thresholds meet the marks that were set beforehand, and those differences miss theirs, of 20%. Neither check has a surface of this sort, so it's unchecked."], "members": [{"member": "GaN(0001), with H on three in four of the top Ga atoms: N from atom 72, with 4 bonds to Ga", "r²SCAN": 11.6}, {"member": "GaN(0001), with NH₂ on three in four of the top Ga atoms and NH₃ on the rest: NH₃ from atom 105, with 1 bond to Ga", "note": "Its own record lists doubts.", "r²SCAN": 2.47}, {"member": "GaN(0001), with OH on three in four of the top Ga atoms and H₂O on the rest: N from atom 80, with 4 bonds to Ga", "r²SCAN": 11.6}, {"member": "GaN(0001), with three Cl for every four top Ga atoms: N from atom 77, with 4 bonds to Ga", "note": "It probably has to squeeze past another atom.", "r²SCAN": 12.1}, {"member": "GaN(0001), with three F for every four top Ga atoms: N from atom 74, with 4 bonds to Ga", "note": "Its own record lists doubts.", "r²SCAN": 11.1}, {"member": "GaN(10-10), with one F on each top Ga and one H on each top N: NH from atom 90, with 3 bonds to Ga", "note": "Its own record lists doubts.", "r²SCAN": 8.2}, {"member": "GaN(10-10), with one NH₂ on each top Ga and one H on each top N: NH₂ from atom 96, with 1 bond to Ga", "r²SCAN": 4.07}, {"member": "GaN(10-10), with one OH on each top Ga and one H on each top N: NH from atom 90, with 3 bonds to Ga", "r²SCAN": 8.2}, {"member": "bare GaN(10-10): N from atom 90, with 3 bonds to Ga", "note": "After a weaker kick it comes back while moving fast sideways, and might then bounce off.", "r²SCAN": 7.96}]}, {"quantity": "the frozen removal energy, in eV", "methods_and_checks": ["In VASP, on few k-points. The energy to take the kicked atoms far away with every atom frozen, theirs and the slab's, as single points on the r²SCAN structure. The slab and the free atoms are each neutral, and each the lowest that a few starting spins led to. The other methods start from r²SCAN's electronic states, and only rVV10 has long-range dispersion. Nothing relaxes, so it's more than a desorption energy. It can't be measured."], "members": [{"member": "GaN(0001), with H on three in four of the top Ga atoms: N from atom 72, with 4 bonds to Ga", "r²SCAN": 8.31, "r²SCAN+rVV10": 8.42, "PBEsol": 8.7, "RPBE": 7.63, "HSE06": 8.37}, {"member": "GaN(0001), with NH₂ on three in four of the top Ga atoms and NH₃ on the rest: NH₃ from atom 105, with 1 bond to Ga", "note": "Its own record lists doubts.", "r²SCAN": 2.35, "r²SCAN+rVV10": 2.57, "PBEsol": 2.38, "RPBE": 1.48, "HSE06": 2.19}, {"member": "GaN(0001), with OH on three in four of the top Ga atoms and H₂O on the rest: N from atom 80, with 4 bonds to Ga", "r²SCAN": 8.96, "r²SCAN+rVV10": 9.08, "PBEsol": 9.21, "RPBE": 8.16, "HSE06": 9.08}, {"member": "GaN(0001), with three Cl for every four top Ga atoms: N from atom 77, with 4 bonds to Ga", "r²SCAN": 8.67, "r²SCAN+rVV10": 8.8, "PBEsol": 8.97, "RPBE": 7.92, "HSE06": 8.71}, {"member": "GaN(0001), with three F for every four top Ga atoms: N from atom 74, with 4 bonds to Ga", "note": "Its own record lists doubts.", "r²SCAN": 8.7, "r²SCAN+rVV10": 8.82, "PBEsol": 9.02, "RPBE": 7.98, "HSE06": 8.79}, {"member": "GaN(10-10), with one F on each top Ga and one H on each top N: NH from atom 90, with 3 bonds to Ga", "note": "Its own record lists doubts.", "r²SCAN": 6.7, "r²SCAN+rVV10": 6.84, "PBEsol": 7.03, "RPBE": 5.87, "HSE06": 6.67}, {"member": "GaN(10-10), with one NH₂ on each top Ga and one H on each top N: NH₂ from atom 96, with 1 bond to Ga", "r²SCAN": 3.87, "r²SCAN+rVV10": 4.0, "PBEsol": 4.24, "RPBE": 3.46, "HSE06": 3.92}, {"member": "GaN(10-10), with one OH on each top Ga and one H on each top N: NH from atom 90, with 3 bonds to Ga", "r²SCAN": 6.57, "r²SCAN+rVV10": 6.72, "PBEsol": 6.9, "RPBE": 5.74, "HSE06": 6.54}, {"member": "bare GaN(10-10): N from atom 90, with 3 bonds to Ga", "r²SCAN": 6.89, "r²SCAN+rVV10": 6.99, "PBEsol": 7.4, "RPBE": 6.42, "HSE06": 6.98}], "agreement": {"margin": 0.1, "all methods": {"on_each_member's_sign": {"agree": 9, "disagree": 0}, "on_each_pair's_order": {"agree": 35, "disagree": 0, "too_close_to_tell": 1}}, "r²SCAN+rVV10 against r²SCAN": {"on_each_member's_sign": {"agree": 9, "disagree": 0}, "on_each_pair's_order": {"agree": 35, "disagree": 0, "too_close_to_tell": 1}, "mean_difference": 0.136, "mean_absolute_difference_as_percent_of_the_mean_size": 2.0, "mean_absolute_difference_in_changes_between_members_as_percent_of_their_mean_size": 1.4}, "PBEsol against r²SCAN": {"on_each_member's_sign": {"agree": 9, "disagree": 0}, "on_each_pair's_order": {"agree": 35, "disagree": 0, "too_close_to_tell": 1}, "mean_difference": 0.314, "mean_absolute_difference_as_percent_of_the_mean_size": 4.6, "mean_absolute_difference_in_changes_between_members_as_percent_of_their_mean_size": 5.3}, "RPBE against r²SCAN": {"on_each_member's_sign": {"agree": 9, "disagree": 0}, "on_each_pair's_order": {"agree": 35, "disagree": 0, "too_close_to_tell": 1}, "mean_difference": -0.707, "mean_absolute_difference_as_percent_of_the_mean_size": 10.4, "mean_absolute_difference_in_changes_between_members_as_percent_of_their_mean_size": 7.1}, "HSE06 against r²SCAN": {"on_each_member's_sign": {"agree": 9, "disagree": 0}, "on_each_pair's_order": {"agree": 35, "disagree": 0, "too_close_to_tell": 1}, "mean_difference": 0.0256, "mean_absolute_difference_as_percent_of_the_mean_size": 1.1, "mean_absolute_difference_in_changes_between_members_as_percent_of_their_mean_size": 3.7}}}]}